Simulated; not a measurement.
{"formula": "Li2ScAsSe4", "space_group": "P2/m", "property": "effective masses", "method": {"name": "r²SCAN without spin–orbit coupling or phonons, as the bare bands' conductivity masses, averaged over each edge's carriers at 300 K", "program": "The DFT code and BoltzTraP2 26.3.1", "known_error": "In our tests against HSE06 with spin–orbit coupling, r²SCAN's mean masses were 8% off for the electrons of 12 semiconductors and 13% off for the holes of nine, which were mostly too light."}, "notes": ["A carrier's mass is the harmonic mean over directions.", "The distance to the next band is the least at one k-point, among the states within 0.1 eV of the edge.", "Coordinates of k are in the reciprocal axes of the conventional cell.", "The remaining notes are on the crystal's structure and ground state.", "The gap in r²SCAN is typically 20 to 30% too narrow, by our tests."], "values": {"electron_mass_mₑ": 0.31, "electron_masses_by_direction_mₑ": {"along b": 0.18, "at 7° from a": 0.41, "at 7° from the normal to the ab plane": 0.61}, "electron_density_of_states_mass_mₑ": 0.4, "effective_density_of_conduction_states_at_300_K_per_cm3": 6.3e+18, "conduction_bottom_at": "zone-boundary point k = (0.5, 0, 0)", "distance_to_the_next_conduction_band_eV": 0.41, "hole_mass_mₑ": 0.31, "hole_masses_by_direction_mₑ": {"at 14° from a": 0.15, "at 14° from the normal to the ab plane": 0.61, "along b": 0.82}, "hole_density_of_states_mass_mₑ": 0.39, "effective_density_of_valence_states_at_300_K_per_cm3": 6.2e+18, "valence_top_at": "zone-boundary point k = (0, 0.5, 0)", "distance_to_the_next_valence_band_eV": 0.98}, "structure": {"cell": {"a": 6.713, "b": 3.853, "c": 6.766, "beta": 109.2}, "sites": [["Li", "1a", 0, 0, 0], ["Li", "1e", 0.5, 0.5, 0], ["Sc", "1f", 0, 0.5, 0.5], ["As", "1g", 0.5, 0, 0.5], ["Se", "2m", 0.2489, 0, 0.7392], ["Se", "2n", 0.2539, 0.5, 0.2601]], "relaxed_in": "r²SCAN", "starting_structure": "a calculated one from the Alexandria database"}, "ground_state": {"method": "r²SCAN", "program": "dft", "energy_above_hull_meV_per_atom": 40, "magnetic_order": "none"}, "run_times": {"this_property": ["r²SCAN single point with band energies (8 atoms, 54 k-points, bands at 100 k-points): 19 s on 4 vCPUs (Intel Xeon).", "r²SCAN single point with band energies, 4 runs (8 atoms, 54 k-points): from 4 s (bands at 264 k-points) to 14 s (bands at 320 k-points) on 16 vCPUs, summing to 39 s.", "BoltzTraP2, band interpolation and Boltzmann transport (8 atoms, 3 bands, 610 irreducible k-points): 6 s on 4 vCPUs (AMD EPYC).", "Together these used 12 vCPU-minutes."]}}